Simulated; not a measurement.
{"formula": "EuI2", "space_group": "Pbca", "property": "phonon spectrum", "method": {"name": "harmonic phonons by finite displacements in r²SCAN+rVV10", "program": "The DFT code for the forces and phonopy 4.13 for the interpolation, with our own scripts for the force constants and sums", "known_error": "In our tests of r²SCAN on magnetic insulators, mostly with a U, the highest optical frequency at Γ, without any longitudinal shift, was typically 1% from the measured one and at worst 35% (17 crystals), and the entropy, which lacks the spins' part, up to 22% too low (4)."}, "notes": ["The force constants are from frozen waves at 8 distinct wavevectors, on a superlattice that is at least 15 Å across.", "The LO–TO splitting is from Born charges and ε∞ found by perturbation theory with PBEsol+U, on the crystal as relaxed in PBEsol+U, with a U of 8.8 eV on Eu, so the longitudinal modes and the highest frequency are less sure than the rest.", "The optical frequencies at Γ are without the shift of the longitudinal modes.", "The sums over the modes are given whether or not the crystal survives to each temperature, and leave out anharmonicity, thermal expansion and the spins' part.", "An instability between the calculated wavevectors could be missed, as could a weak one to a uniform strain.", "The Debye temperature is that of a Debye spectrum with the same mean frequency, and can lie far from the usual one, which rests on the sound waves.", "The dispersion's lines are in the reciprocal axes of the conventional cell, and run from Γ up to the wave that doubles the primitive cell. A point with * is interpolated, which is least sure for the lowest branches, and can make a real mode imaginary. At ζ = 0 the longitudinal modes have their shift for that direction.", "Wavevectors q are in the reciprocal axes of the conventional cell.", "The values leave out spin–orbit coupling.", "The remaining notes are on the crystal's structure and ground state.", "r²SCAN can make the volume of a compound of divalent Eu 5% too small.", "r²SCAN puts europium's filled 4f states too high, so the real gap may be much wider than r²SCAN's.", "With spin–orbit coupling a gap in r²SCAN+rVV10 is usually too narrow, so it needn't be nearer the real one than the gap without.", "r²SCAN+rVV10 can choose the wrong magnetic order, or give one to a crystal that really has none."], "caution": "The crystal's structure or ground state is in some doubt; see the notes after the results.", "structure": {"cell": {"a": 7.791, "b": 14.913, "c": 8.189}, "sites": [["Eu", "8c", 0.2213, 0.1078, 0.0536], ["I", "8c", 0.0078, 0.0379, 0.7287], ["I", "8c", 0.169, 0.701, 0.3963]], "relaxed_in": "r²SCAN+rVV10", "starting_structure": "a calculated one from the Materials Project"}, "values": {"has_imaginary_modes": false, "highest_frequency_cm-1": 133, "optical_frequencies_at_gamma_cm-1": [24, 28, 31, 32, 36, 38, 39, 39, 41, 42, 44, 45, 46, 46, 47, 47, 48, 52, 52, 54, 56, 58, 59, 59, 62, 62, 64, 66, 66, 68, 68, 69, 71, 71, 71, 74, 78, 79, 82, 84, 84, 86, 87, 87, 90, 90, 90, 92, 93, 95, 97, 99, 101, 102, 103, 104, 105, 105, 108, 109, 111, 111, 111, 113, 114, 114, 118, 120, 127], "highest_longitudinal_frequency_at_gamma_cm-1": 133, "frequencies_at_zone_boundary_cm-1": {"q = (0, 1/2, 0)": [13, 13, 17, 17, 24, 24, 36, 36, 37, 37, 39, 39, 43, 43, 45, 45, 49, 49, 50, 50, 52, 52, 52, 52, 58, 58, 63, 63, 64, 64, 67, 67, 68, 68, 70, 70, 72, 72, 76, 76, 81, 81, 85, 85, 86, 86, 88, 88, 89, 89, 92, 92, 100, 100, 101, 101, 102, 102, 104, 104, 106, 106, 111, 111, 111, 111, 114, 114, 119, 119, 129, 129], "q = (1/2, 0, 0)": [24, 24, 28, 28, 35, 35, 35, 35, 38, 38, 40, 40, 42, 42, 42, 42, 45, 45, 50, 50, 54, 54, 54, 54, 60, 60, 63, 63, 66, 66, 71, 71, 72, 72, 74, 74, 77, 77, 79, 79, 81, 81, 83, 83, 88, 88, 89, 89, 92, 92, 94, 94, 94, 94, 99, 99, 102, 102, 106, 106, 107, 107, 108, 108, 112, 112, 113, 113, 115, 115, 117, 117], "q = (0, 1/2, 1/2)": [27, 27, 27, 27, 32, 32, 32, 32, 40, 40, 40, 40, 44, 44, 44, 44, 48, 48, 48, 48, 55, 55, 55, 55, 60, 60, 60, 60, 65, 65, 65, 65, 68, 68, 68, 68, 71, 71, 71, 71, 81, 81, 81, 81, 86, 86, 86, 86, 94, 94, 94, 94, 95, 95, 95, 95, 105, 105, 105, 105, 110, 110, 110, 110, 113, 113, 113, 113, 122, 122, 122, 122], "q = (0, 0, 1/2)": [27, 27, 30, 30, 32, 32, 33, 33, 36, 36, 40, 40, 43, 43, 43, 43, 45, 45, 52, 52, 54, 54, 57, 57, 57, 57, 63, 63, 63, 63, 64, 64, 68, 68, 69, 69, 70, 70, 75, 75, 79, 79, 83, 83, 85, 85, 89, 89, 92, 92, 93, 93, 95, 95, 95, 95, 103, 103, 107, 107, 109, 109, 110, 110, 112, 112, 116, 116, 119, 119, 125, 125], "q = (1/2, 1/2, 0)": [27, 27, 27, 27, 33, 33, 33, 33, 39, 39, 39, 39, 42, 42, 42, 42, 48, 48, 48, 48, 56, 56, 56, 56, 61, 61, 61, 61, 68, 68, 68, 68, 72, 72, 72, 72, 78, 78, 78, 78, 83, 83, 83, 83, 86, 86, 86, 86, 93, 93, 93, 93, 97, 97, 97, 97, 103, 103, 103, 103, 108, 108, 108, 108, 111, 111, 111, 111, 117, 117, 117, 117], "q = (1/2, 0, 1/2)": [32, 32, 32, 32, 35, 35, 35, 35, 36, 36, 36, 36, 42, 42, 42, 42, 46, 46, 46, 46, 48, 48, 48, 48, 66, 66, 66, 66, 69, 69, 69, 69, 71, 71, 71, 71, 79, 79, 79, 79, 85, 85, 85, 85, 90, 90, 90, 90, 95, 95, 95, 95, 99, 99, 99, 99, 101, 101, 101, 101, 106, 106, 106, 106, 110, 110, 110, 110, 116, 116, 116, 116], "q = (1/2, 1/2, 1/2)": [32, 32, 32, 32, 34, 34, 34, 34, 40, 40, 40, 40, 41, 41, 41, 41, 46, 46, 46, 46, 46, 46, 46, 46, 66, 66, 66, 66, 68, 68, 68, 68, 72, 72, 72, 72, 80, 80, 80, 80, 84, 84, 84, 84, 88, 88, 88, 88, 96, 96, 96, 96, 98, 98, 98, 98, 101, 101, 101, 101, 104, 104, 104, 104, 112, 112, 112, 112, 114, 114, 114, 114]}, "dispersion_cm-1": {"(ζ, 0, 0)": {"ζ = 0": [0, 0, 0, 24, 28, 31, 32, 36, 39, 39, 39, 41, 42, 44, 45, 46, 46, 47, 47, 48, 52, 52, 54, 56, 58, 59, 59, 62, 63, 64, 66, 67, 68, 69, 69, 71, 71, 71, 74, 79, 79, 82, 84, 84, 86, 87, 87, 90, 90, 92, 93, 95, 97, 99, 101, 102, 103, 104, 105, 105, 108, 109, 111, 111, 111, 113, 114, 114, 118, 119, 120, 127], "ζ = 1/4*": [13, 15, 26, 27, 31, 32, 33, 34, 38, 40, 41, 41, 42, 43, 44, 45, 45, 46, 47, 50, 51, 53, 54, 58, 58, 59, 61, 64, 65, 65, 68, 69, 69, 70, 73, 73, 74, 75, 76, 77, 80, 80, 81, 84, 85, 87, 90, 90, 91, 91, 94, 96, 97, 97, 98, 101, 101, 104, 105, 107, 108, 108, 110, 110, 111, 112, 113, 113, 117, 117, 118, 123], "ζ = 1/2": [24, 24, 28, 28, 35, 35, 35, 35, 38, 38, 40, 40, 42, 42, 42, 42, 45, 45, 50, 50, 54, 54, 54, 54, 60, 60, 63, 63, 66, 66, 71, 71, 72, 72, 74, 74, 77, 77, 79, 79, 81, 81, 83, 83, 88, 88, 89, 89, 92, 92, 94, 94, 94, 94, 99, 99, 102, 102, 106, 106, 107, 107, 108, 108, 112, 112, 113, 113, 115, 115, 117, 117]}, "(0, ζ, 0)": {"ζ = 0": [0, 0, 0, 24, 28, 31, 32, 36, 38, 39, 39, 41, 42, 44, 45, 46, 46, 47, 47, 50, 52, 52, 54, 56, 58, 59, 59, 62, 63, 64, 66, 66, 68, 69, 69, 71, 71, 74, 74, 78, 79, 82, 84, 84, 86, 87, 87, 90, 90, 92, 93, 94, 95, 97, 99, 101, 103, 104, 104, 105, 105, 108, 109, 111, 111, 113, 114, 114, 118, 120, 127, 131], "ζ = 1/4*": [7, 9, 12, 21, 25, 33, 34, 34, 37, 38, 40, 41, 42, 42, 44, 46, 47, 48, 49, 50, 51, 52, 53, 54, 58, 58, 62, 63, 63, 64, 66, 67, 68, 68, 70, 70, 71, 74, 75, 76, 79, 84, 84, 85, 85, 86, 87, 89, 89, 90, 91, 95, 97, 98, 101, 101, 102, 103, 104, 105, 105, 106, 110, 111, 111, 112, 114, 114, 118, 119, 127, 130], "ζ = 1/2": [13, 13, 17, 17, 24, 24, 36, 36, 37, 37, 39, 39, 43, 43, 45, 45, 49, 49, 50, 50, 52, 52, 52, 52, 58, 58, 63, 63, 64, 64, 67, 67, 68, 68, 70, 70, 72, 72, 76, 76, 81, 81, 85, 85, 86, 86, 88, 88, 89, 89, 92, 92, 100, 100, 101, 101, 102, 102, 104, 104, 106, 106, 111, 111, 111, 111, 114, 114, 119, 119, 129, 129]}, "(0, 0, ζ)": {"ζ = 0": [0, 0, 0, 24, 28, 31, 32, 36, 38, 39, 39, 41, 42, 44, 45, 46, 46, 47, 48, 49, 52, 52, 54, 56, 58, 59, 59, 62, 63, 64, 66, 66, 68, 69, 69, 71, 71, 71, 74, 78, 79, 82, 84, 85, 86, 87, 87, 90, 90, 92, 92, 93, 95, 97, 99, 101, 102, 103, 104, 105, 105, 109, 111, 111, 111, 113, 114, 114, 118, 120, 127, 133], "ζ = 1/4*": [14, 16, 27, 27, 29, 33, 33, 35, 37, 39, 41, 41, 42, 42, 43, 44, 47, 48, 49, 49, 49, 53, 54, 55, 59, 59, 62, 63, 64, 64, 65, 66, 66, 68, 68, 71, 71, 73, 75, 78, 79, 83, 84, 85, 85, 86, 86, 89, 90, 91, 92, 93, 93, 97, 98, 101, 101, 102, 105, 106, 107, 110, 110, 111, 112, 115, 115, 115, 117, 121, 123, 131], "ζ = 1/2": [27, 27, 30, 30, 32, 32, 33, 33, 36, 36, 40, 40, 43, 43, 43, 43, 45, 45, 52, 52, 54, 54, 57, 57, 57, 57, 63, 63, 63, 63, 64, 64, 68, 68, 69, 69, 70, 70, 75, 75, 79, 79, 83, 83, 85, 85, 89, 89, 92, 92, 93, 93, 95, 95, 95, 95, 103, 103, 107, 107, 109, 109, 110, 110, 112, 112, 116, 116, 119, 119, 125, 125]}}, "density_of_states": {"bin_width_cm-1": 10, "percent_of_modes": [0, 1, 4, 10, 13, 7, 11, 10, 11, 11, 11, 10, 2, 0]}, "mean_frequency_cm-1": 73, "mean_frequency_by_element_cm-1": {"Eu": 74, "I": 73}, "debye_temperature_of_the_mean_frequency_K": 140, "widest_gap_cm-1": 0, "zero_point_energy_meV_per_atom": 13.6, "vibrational_free_energy_meV_per_atom": {"50 K": 11, "100 K": 0, "200 K": -37, "298 K": -87, "600 K": -284, "1000 K": -605}, "vibrational_entropy_J_per_K_mol_atoms": {"50 K": 13.1, "100 K": 27.2, "200 K": 43.5, "298 K": 53.3, "600 K": 70.7, "1000 K": 83.4}, "isochoric_heat_capacity_J_per_K_mol_atoms": {"50 K": 17.3, "100 K": 22.5, "200 K": 24.3, "298 K": 24.6, "600 K": 24.9, "1000 K": 24.9}, "isochoric_specific_heat_at_298_K_J_per_g_K": 0.182, "mean_on_site_force_constant_N_per_m": {"Eu": 57, "I": 45}, "rms_displacement_along_one_axis_at_298_K_Å": {"Eu": 0.136, "I": 0.146}, "rms_displacement_along_one_axis_at_0_K_Å": {"Eu": 0.043, "I": 0.047}, "rms_displacement_by_axis_at_298_K_Å": {"Eu": {"a": 0.14, "b": 0.142, "c": 0.126}, "I": {"a": 0.15, "b": 0.15, "c": 0.138}}}, "ground_state": {"method": "r²SCAN+rVV10", "program": "dft", "energy_above_hull_meV_per_atom": 6, "magnetic_order": "ferromagnetic"}, "notes_on_the_results": {"notes": ["The zone's boundary is listed only where a wave doubles the cell. The softest mode there has 62% of its kinetic energy on I and 38% on Eu, and moves the atoms mostly along a.", "The spectrum has no gap wider than 6 cm⁻¹.", "The forces are those of its calculated ferromagnetic order at 0 K.", "The remaining notes are on the crystal's structure and ground state.", "The crystal lies 6 meV per atom above another structure of this formula, a measured one (COD 2017368) in space group Pnma.", "The ground state's band edges weren't searched for again with spin–orbit coupling, so its gap with that may be too wide."]}, "run_times": {"this_property": ["r²SCAN+rVV10 single point, 83 runs (spin-polarised): from 36 s (24 atoms, 32 k-points) to 9.1 min (48 atoms, 16 k-points) on 16 vCPUs, summing to 6.2 h.", "PBEsol+U single point (24 atoms, 12 k-points, spin-polarised): 80 s on 4 vCPUs (Intel Xeon).", "PBEsol+U relaxation, 2 runs (24 atoms, spin-polarised): 19 s (12 k-points, 5 steps) and 23 s (48 k-points, 2 steps) on 16 vCPUs (AMD EPYC).", "PBEsol+U single point with band energies, 3 runs (24 atoms, 48 k-points, spin-polarised): from 34 s (bands at 23 k-points) to 88 s (bands at 12 k-points) on 16 vCPUs, summing to 2.8 min.", "PBEsol+U DFPT permittivity and Born charges with their ground state (24 atoms, 12 k-points, further k-points of its own for the field's response, spin-polarised): 7.0 min on 16 vCPUs (Intel Xeon).", "phonopy, phonon spectrum and thermal properties from given force constants (24 atoms): 6 s on 4 vCPUs (Intel Xeon).", "phonopy, phonon density of states from given force constants (24 atoms): 2 s on 4 vCPUs (Intel Xeon).", "phonopy, phonon dispersion from given force constants (24 atoms): 2 s on 4 vCPUs (Intel Xeon).", "Together these used 102 vCPU-hours."]}}